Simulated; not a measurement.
{"formula": "MgS", "space_group": "F-43m", "property": "point defect", "of": {"defect": "S vacancy"}, "method": {"name": "HSE06 supercell at one k-point, with the atoms held where r²SCAN left them after a search in PBEsol, and corrected for its size", "program": "VASP 6.6.1, with our DFT code for the band gap and the permittivities, and pydefect 0.10.1 for the correction", "known_error": "Seven anion vacancies' levels were 0.5 eV from measured ones on average."}, "notes": ["The remaining notes are on the crystal's structure and ground state.", "The gap in r²SCAN is typically 20 to 30% too narrow, by our tests."], "caution": "Some of these results are doubtful; see the notes after them.", "structure": {"cell": {"a": 5.663}, "sites": [["Mg", "4a", 0, 0, 0], ["S", "4c", 0.25, 0.25, 0.25]], "relaxed_in": "r²SCAN", "starting_structure": "a calculated one from the Open Quantum Materials Database"}, "values": {"host_band_gap_eV": 4.53, "stable_charges": [2, 1, 0], "transition_levels": [{"charges": "+2/+1", "above_valence_band_eV": 2.31, "below_conduction_band_eV": 2.21}, {"charges": "+1/0", "above_valence_band_eV": 2.41, "below_conduction_band_eV": 2.11}]}, "ground_state": {"method": "r²SCAN", "program": "our DFT code", "energy_above_hull_meV_per_atom": 31, "magnetic_order": "none"}, "notes_on_the_results": {"notes": ["Charges from +2 to −2 were calculated, in a supercell of 54 atoms whose images lie 12.0 Å apart. There, at one mean-value k-point, away from Γ, VASP relaxed 13 defect structures with PBEsol, and then, with r²SCAN, the best at each charge that the defect held. A relaxation stops, often at its first step in the second functional, once it is predicted to gain under 4 meV more in the first or 8 meV in the second, and that gain is counted. One that runs out of steps may have up to 50 meV left. The size correction (after Kumagai and Oba) uses a static permittivity of 6.2.", "VASP then ran HSE06 on four of the defect's structures and on the perfect cell, with the atoms held. Those are the states that were stable in r²SCAN or might become so, and the hybrid hasn't tested any other charge. The valence-band top is the perfect cell's highest level, moved by r²SCAN's step from its k-point to the true top, and the gap of 4.5 eV is HSE06's by our DFT code.", "As the Fermi level rises through the gap, the defect's charge goes from +2 to +1, then 0. (+2/+1) lies 2.31 eV above the valence-band top and 2.21 eV below the conduction-band bottom. (+1/0) lies 2.41 eV above the valence-band top and 2.11 eV below the conduction-band bottom. No negative state was found to be stable in the gap (though the crossing (0/−1) lies only 0.05 eV inside the conduction band).", "Counting from the valence-band top, the study from r²SCAN's energies, in the same gap, has (+2/+1) at 2.24 eV; (+1/0) at 2.47 eV.", "At a charge of +2, its 4 nearest Mg (at first 2.45 Å away) move about 0.6 Å outwards. At a charge of +1, with one unpaired electron, its 4 nearest Mg (at first 2.45 Å away) move about 0.15 Å outwards. At a charge of 0, its 4 nearest Mg (at first 2.45 Å away) move about 0.2 Å inwards.", "The charge +1 is stable by only 0.05 eV, which is within this method's error, so it may not be stable at all. HSE06 often makes so wide a gap too narrow, by a few tenths of an eV or, in the widest, by over 2 eV, so levels may lie further from one edge or both than is given, and one just inside the true gap may be missed.", "The remaining notes are on the crystal's structure and ground state.", "The crystal lies 31 meV per atom above another structure of this formula, a measured one (COD 9008672) in space group Fm-3m."]}, "run_times": {"this_property": ["Our DFT code, r²SCAN single point (2 atoms, 6×6×6 k-mesh): 3 s on 4 vCPUs (Intel Xeon Platinum 8488C).", "Our DFT code, HSE06 single point with band energies (2 atoms, 5×5×5 k-mesh, bands at 2 k-points): 6 s on 16 vCPUs (AMD EPYC).", "Our DFT code, r²SCAN single point with band energies (2 atoms, 7×7×7 k-mesh, bands at 4 k-points): 3 s on 4 vCPUs (AMD EPYC 9R45).", "Our DFT code, r²SCAN DFPT Γ-point phonons, permittivity and Born charges with their ground state (2 atoms, 6×6×6 k-mesh, further k-points of its own for the field's response): 6 s on 4 vCPUs (Intel Xeon 6975P-C).", "pydefect, finite-size charge corrections, 17 runs: 2 to 3 s each on 4 vCPUs, summing to 38 s.", "Its runs, timed or not, include those on the perfect crystal, and the semilocal search for the defect's structures."]}}